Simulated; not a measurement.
{"film": "amorphous InGaZnO₄ (cooled at 270 K/ps)", "defect": "an oxygen vacancy", "method": "Plane-wave PAW DFT in VASP 6.6.1, with the potentials In_d, Ga_d_GW, Zn, O and H, at 450 eV, in a periodic amorphous cell of about 72 metal atoms, made self-consistent at the one k-point (¼, ¼, ¼). Each run begins with a rough one in PBEsol, which in a charged cell gives a BRMIX warning, as it starts from neutral atoms. Every run is a single point at a structure that r²SCAN relaxed in our DFT code, in a cell that a learned potential had quenched. A defect's structure is a minimum from a search about one site. It needn't be the lowest there, nor its charge the stable one. The cell has one defect for about 100 O, and a uniform background cancels any charge. Its O are matched to the perfect film's by the least movement, which also names any vacant site, and a distance from the defect is from the nearest of that site and its H. The O K edge is the absorption of X-rays by one O's 1s electron, in the dipole approximation, as the mean of three polarisations. The cell is made self-consistent, without spin, with a whole 1s electron or half of one taken from that O and from the cell, in the meta-GGA r²SCAN or LAK. With that density held, the empty levels are found at four special k-points. A line's energy is its level, plus the cost in total energy of the whole hole in the same functional, plus one constant for each method, which puts crystalline ZnO's highest peak at 537.6 eV, the median of seven published spectra, which span 1.1 eV. Lines are Gaussians, 1 eV wide at half height, and there are no vibrations or excitations of a second electron. Everything is for 528 to 548 eV. The edge is where the cross-section first reaches 0.25 Mb, the mean energy is weighted by it, and a peak is a maximum that stands out by 3% of the highest. An initial-state shift is the depth of r²SCAN's 1s level with no hole, less the mean in the perfect cell. For that, the levels of the half of the atoms that lie furthest from the defect are aligned with the perfect cell's. The O is the hydroxyl's, or at a vacancy the one within 4 Å whose level the vacancy changes most, up or down. It's compared with the O at the same site of the perfect film. A film's spectrum would be the mean over all its O. In, Ga and Zn count as bonded to O within 2.65, 2.35 and 2.5 Å, and to H within 2.45, 2.2 and 2.25, and H to O within 1.3.", "film's_making": "The film is modelled by 8 cubic, periodic and stoichiometric cells of 168 atoms, with no surface and no hydrogen of their own. A learned potential cooled each from a melt, at 270 K/ps from 1,900 to 700 K, at no pressure. r²SCAN relaxed the cells to zero pressure, though a cube keeps a shear stress of about 1 GPa, and aged them: it put a vacancy (neutral, and +2) or a proton at each O, or a hydride beside each metal atom, relaxed, undid that and relaxed again, and kept any form that was over 0.04 eV lower with no O–O or metal–metal bond. A wider search can still find lower ones. A sputtered or ALD film isn't made so, and its structure may differ.", "known_errors": "At three sites in r²SCAN with a whole hole, a 3×3×3 mesh in place of the four k-points changed the cross-section by 1% on average, and moved the edge and peaks by at most 0.1 eV, though a faint peak can come or go. No larger cell was tried, and no second code has repeated a spectrum.", "lab_check": "Six measured peaks of crystalline β-Ga₂O₃, In₂O₃ and Mg(OH)₂ were compared with our nearest ones. On the scale that we had fixed beforehand, from the highest peaks of ZnO and MgO, r²SCAN's with a whole hole were 1.0 eV off on average, or 30% of the peaks' spacing, which misses our bar of 15%. That matched different peaks of MgO, so after seeing the spectra we set the scale here on ZnO alone. On it the miss is 0.5 eV (15%) with a whole hole in either functional, which is no fresh test. Half a hole does as well on the oxides, but gives no separate first peak in the hydroxide. The heights weren't checked, and we found no measured spectrum of a film like these or of a defect.", "series": "O K edges: oxygen vacancies in amorphous InGaZnO₄ (cooled at 270 K/ps)", "cell": {"name": "cell 1, site 88", "atoms_with_no_defect": "In24 Ga24 Zn24 O96", "side_Å": 13.06, "film's_density_g/cm³": 5.75}, "charge": "0", "metals_about_the_vacant_site_in_the_perfect_film": "In2Ga", "atoms_within_4_Å_of_the_defect_or_described_below,_by_their_numbers_in_this_cell,_xyz_in_Å": "the vacant site: 0.00 0.00 0.00; Ga 41: -1.22 -1.05 0.29; In 1: -0.37 1.49 0.75; In 6: 2.51 0.43 0.06; O 153: 0.96 2.39 -0.61; O 138: 2.20 -1.64 -0.09; O 133: 1.77 1.16 1.88; O 88: -0.71 -2.25 1.56; O 115: -2.11 2.13 -0.41; O 163: -2.84 -0.40 1.12; O 164: -0.79 1.03 -2.91; O 81: -2.27 -2.10 -0.88; O 123: 2.51 0.72 -2.01; In 18: 1.11 -3.08 1.18; In 5: 1.09 2.05 -2.68; Ga 24: -2.46 1.44 -2.12; O 148: -1.53 2.31 2.40; O 159: 1.63 -1.68 3.04; Ga 30: 1.89 0.06 3.40; Zn 68: -3.17 1.41 1.80", "O": "atom 123", "is": "the most changed O within 4 Å", "neighbours_(and_how_many_O_each_metal_has)": "In at 2.06 Å (5 O), In at 2.06 Å (5 O), In at 2.10 Å (5 O)", "from_the_defect_Å": 3.3, "in_the_perfect_film": "In at 2.05 Å (5 O), In at 2.05 Å (5 O), In at 2.10 Å (6 O)", "moved_from_there_Å": 0.13, "initial-state_shift_in_r²SCAN_eV": -0.34, "of_which_the_change_from_the_perfect_film_eV": 0.26, "absorption_in_the_perfect_film": {"cross-section_in_Mb_at_every_0.5_eV_from_528_eV": {"r²SCAN, whole hole": "0.00 0.00 0.00 0.00 0.01 0.05 0.15 0.37 0.62 0.72 0.68 0.61 0.54 0.53 0.68 0.80 0.81 0.78 0.68 0.61 0.63 0.61 0.59 0.61 0.63 0.57 0.52 0.51 0.48 0.46 0.43 0.41 0.44 0.44 0.37 0.32 0.33 0.33 0.32 0.31 0.30", "r²SCAN, half a hole": "0.00 0.00 0.00 0.01 0.04 0.11 0.23 0.42 0.59 0.68 0.67 0.63 0.56 0.63 0.76 0.84 0.91 0.87 0.74 0.75 0.80 0.78 0.74 0.75 0.73 0.68 0.68 0.64 0.58 0.53 0.52 0.56 0.56 0.49 0.41 0.40 0.40 0.38 0.36 0.34 0.34", "LAK, whole hole": "0.00 0.00 0.00 0.00 0.02 0.06 0.17 0.38 0.57 0.62 0.61 0.62 0.61 0.62 0.71 0.77 0.77 0.73 0.63 0.59 0.61 0.57 0.56 0.59 0.60 0.53 0.48 0.49 0.50 0.48 0.44 0.41 0.43 0.41 0.35 0.31 0.32 0.33 0.32 0.30 0.29"}, "peaks_in_eV_(and_Mb)": {"r²SCAN, whole hole": "532.6 (0.72), 535.8 (0.81), 539.9 (0.63), 544.2 (0.45)", "r²SCAN, half a hole": "532.7 (0.68), 536.1 (0.91), 538.1 (0.80), 543.8 (0.57)", "LAK, whole hole": "533.6 (0.63), 535.8 (0.78), 539.8 (0.60)"}, "edge_eV": {"r²SCAN, whole hole": 531.27, "r²SCAN, half a hole": 531.06, "LAK, whole hole": 531.2}, "mean_energy_eV": {"r²SCAN, whole hole": 538.56, "r²SCAN, half a hole": 538.73, "LAK, whole hole": 538.54}}, "absorption_with_the_defect": {"cross-section_in_Mb_at_every_0.5_eV_from_528_eV": {"r²SCAN, whole hole": "0.00 0.00 0.00 0.00 0.00 0.03 0.14 0.38 0.70 0.85 0.74 0.57 0.49 0.53 0.64 0.69 0.70 0.71 0.69 0.65 0.65 0.63 0.61 0.62 0.62 0.57 0.53 0.52 0.47 0.43 0.44 0.43 0.42 0.45 0.44 0.39 0.36 0.36 0.36 0.34 0.31", "r²SCAN, half a hole": "0.00 0.00 0.00 0.00 0.03 0.09 0.23 0.46 0.71 0.82 0.74 0.60 0.54 0.64 0.72 0.76 0.78 0.79 0.74 0.74 0.78 0.78 0.77 0.75 0.72 0.68 0.70 0.64 0.55 0.53 0.52 0.52 0.55 0.54 0.50 0.45 0.44 0.43 0.41 0.37 0.35", "LAK, whole hole": "0.00 0.00 0.00 0.00 0.01 0.04 0.17 0.41 0.68 0.76 0.65 0.57 0.56 0.61 0.66 0.65 0.66 0.66 0.64 0.62 0.63 0.60 0.57 0.59 0.59 0.55 0.50 0.49 0.47 0.45 0.45 0.43 0.42 0.44 0.42 0.37 0.35 0.36 0.35 0.33 0.30"}, "peaks_in_eV_(and_Mb)": {"r²SCAN, whole hole": "532.5 (0.85), 536.5 (0.71), 544.6 (0.45)", "r²SCAN, half a hole": "532.5 (0.82), 536.3 (0.79), 538.2 (0.78), 544.2 (0.55)", "LAK, whole hole": "532.4 (0.76), 536.4 (0.66), 544.5 (0.44)"}, "edge_eV": {"r²SCAN, whole hole": 531.26, "r²SCAN, half a hole": 531.04, "LAK, whole hole": 531.2}, "mean_energy_eV": {"r²SCAN, whole hole": 538.66, "r²SCAN, half a hole": 538.79, "LAK, whole hole": 538.64}}, "change_from_the_perfect_film_eV": {"edge": {"r²SCAN, whole hole": 0.0, "r²SCAN, half a hole": -0.02, "LAK, whole hole": 0.0}, "mean energy": {"r²SCAN, whole hole": 0.1, "r²SCAN, half a hole": 0.05, "LAK, whole hole": 0.1}}, "run_times": ["r²SCAN ground state, with core levels and field gradients, in VASP, 2 runs (167 to 168 atoms): 737 to 793 s each on 16 vCPUs (AMD EPYC).", "r²SCAN single point with a core hole, and its absorption at that density, in VASP, 2 runs (167 to 168 atoms): 2,426 to 2,579 s each on 16 vCPUs (AMD EPYC).", "r²SCAN single point with half a core hole, and its absorption at that density, in VASP, 2 runs (167 to 168 atoms): 2,592 to 3,072 s each on 16 vCPUs (AMD EPYC, Intel Xeon).", "LAK single point with a core hole, and its absorption at that density, in VASP, 2 runs (167 to 168 atoms): 1,567 to 2,016 s each on 16 vCPUs (Intel Xeon).", "LAK ground state, with core levels and field gradients, in VASP, 2 runs (167 to 168 atoms): 1,072 to 1,327 s each on 16 vCPUs (AMD EPYC, Intel Xeon)."]}